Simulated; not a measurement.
{"formula": "Y8IrGa2", "space_group": "C2/m", "property": "relaxed structure and formation energy", "method": {"name": "r²SCAN", "program": "dft", "known_error": "On alloys and other crystals with few anions or none in our tests, it missed measured formation enthalpies by 0.05 eV per atom and volumes by 1.5% on average. Its competing phases and elements may have used any of our builds. Put on one zero, their energies agreed within 0.13 meV per atom in nine of ten, but about one magnetic run in fifty ended in another state."}, "notes": ["A learned potential took the relaxation's first steps, and DFT finished it. No distortion of lower symmetry was looked for, except any that an order of spins or orbitals brings, so the crystal may be unstable against one.", "The values with spin–orbit coupling rest on a further run, with no atom moved. All the others leave it out.", "The hull is built from a list of measured and predicted phases of these elements, in the same method. Most of those were relaxed by a learned potential and then loosely by DFT, which in a few left the potential's cell as it was.", "In our tests the cohesive energies of 22 transition metals missed by 0.4 eV per atom on average, and a compound carries its elements' errors in proportion.", "The states at the Fermi level are averaged over about 0.1 eV.", "A label such as Y1 counts that element's sites, in the structure's order.", "The formation energy is relative to hcp Y (ferromagnetic in r²SCAN, unlike the real metal; the moments lower that metal by about 40 meV per Y atom), fcc Ir and α-Ga.", "Our list of phases has no other structure of this formula, so none was compared."], "structure": {"cell": {"a": 18.785, "b": 4.933, "c": 6.58, "beta": 104.09}, "sites": [["Y", "4i", 0.0878, 0, 0.4473], ["Y", "4i", 0.1539, 0, 0.9844], ["Y", "4i", 0.2882, 0, 0.6714], ["Y", "4i", 0.4728, 0, 0.2082], ["Ir", "2a", 0, 0, 0], ["Ga", "4i", 0.3158, 0, 0.2465]], "relaxed_in": "r²SCAN", "before_relaxation": {"source": "a calculated one from the Alexandria database", "space_group": "C2/m", "cell": {"a": 18.645, "b": 4.965, "c": 6.594, "beta": 103.24}, "sites": [["Y", "4i", 0.0887, 0, 0.4481], ["Y", "4i", 0.1529, 0, 0.9798], ["Y", "4i", 0.2893, 0, 0.677], ["Y", "4i", 0.4737, 0, 0.214], ["Ir", "2a", 0, 0, 0], ["Ga", "4i", 0.3135, 0, 0.2453]]}}, "values": {"formation_energy_eV_per_atom": -0.442, "energy_above_hull_meV_per_atom": 73, "cohesive_energy_eV_per_atom": 4.6, "band_gap_eV": 0.0, "states_at_fermi_level_per_eV_per_atom": 0.64, "unenhanced_sommerfeld_coefficient_mJ_per_K2_per_mol_of_atoms": 1.52, "density_g_per_cm3": 5.86, "volume_Å3_per_atom": 26.88, "magnetic_order": "none", "formation_energy_with_spin_orbit_eV_per_atom": -0.439, "band_gap_with_spin_orbit_eV": 0.0, "states_at_fermi_level_with_spin_orbit_per_eV_per_atom": 0.66, "dimensions_of_bonding": 3, "is_polar": false, "nearest_neighbours_Å": {"Y–Ir": 2.92, "Y–Ga": 2.96}, "neighbours": {"Y1": "1 Ir at 3.00 Å, 10 Y at 3.40 to 3.71 Å and 2 Ga at 3.41 Å", "Y2": "1 Ir at 2.92 Å, 3 Ga (2 at 3.02 and 1 at 3.11 Å) and 7 Y at 3.35 to 3.62 Å", "Y3": "4 Ga (1 at 2.96, 2 at 3.27 and 1 at 3.69 Å) and 8 Y at 3.35 to 3.69 Å", "Y4": "2 Ir at 2.93 Å, 1 Ga at 3.02 Å and 8 Y at 3.15 to 3.73 Å", "Ir": "8 Y (2 at 2.92, 4 at 2.93 and 2 at 3.00 Å) [cube]", "Ga": "10 Y at 2.96 to 3.69 Å"}, "lowest_mixture_of_other_formulas": [{"formula": "Y3Ga2", "space_group": "I4/mcm", "share_of_atoms": 0.455, "formation_energy_eV_per_atom": -0.653, "structure_is_from": "the Materials Project"}, {"formula": "Y5Ir2", "space_group": "C2/c", "share_of_atoms": 0.318, "formation_energy_eV_per_atom": -0.685, "structure_is_from": "the Materials Project"}, {"formula": "Y", "share_of_atoms": 0.227}], "energy_above_that_mixture_meV_per_atom": 73}, "notes_on_the_results": {"notes": ["No lower state came from starting with parallel or opposed spins. The first, coarse run had moments, which died in the relaxation."]}, "run_times": {"relaxation_and_ground_state": ["The learned potential PET-MAD, first guess at the structure, which DFT may not use (11 atoms): 16 s on 4 vCPUs (AMD EPYC).", "r²SCAN single point (11 atoms, 36 k-points, spin-polarised): 24 s on 4 vCPUs (AMD EPYC).", "r²SCAN single point, 12 runs: from 7 s (11 atoms, 196 k-points, light settings) to 45 s (22 atoms, 98 k-points, spin-polarised, light settings) on 16 vCPUs (AMD EPYC), summing to 3.8 min.", "r²SCAN relaxation, 2 runs (11 atoms, 144 k-points, spin-polarised, 10 steps): 69 to 74 s each on 16 vCPUs (AMD EPYC).", "r²SCAN single point with band energies (11 atoms, 196 k-points, bands at 233 k-points): 18 s on 16 vCPUs (AMD EPYC).", "r²SCAN single point with density of states (11 atoms, 72 k-points, 576-point k-mesh for the density of states): 15 s on 16 vCPUs (AMD EPYC).", "r²SCAN+SOC single point with density of states (11 atoms, 72 k-points, 576-point k-mesh for the density of states): 52 s on 16 vCPUs (AMD EPYC).", "Together these used 2.1 vCPU-hours."]}}